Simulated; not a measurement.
{"formula": "Ca4AsP2", "space_group": "I-42d", "property": "electric field gradients and quadrupole couplings", "method": {"name": "r²SCAN", "program": "dft", "known_error": "In our tests on 74 crystals, 83 quadrupole couplings of various elements lay typically 10% from the measured ones, and within 25% four times in five, though small ones can be far off."}, "notes": ["The gradients are for atoms at rest. Vzz is the tensor's principal value of largest size. A coupling is the size of eQVzz/h, for the isotope's tabulated quadrupole moment Q (Stone, IAEA, INDC(NDS)-0833, 2021)."], "caution": "Some of these results are doubtful; see the notes after them.", "values": {"sites": {"Ca": {"Vzz_1e21_V_per_m2": -0.88, "asymmetry": 0.45, "isotope": "43Ca", "quadrupole_coupling_size_MHz": 0.872, "highest_NQR_line_MHz": 0.183}, "As": {"Vzz_1e21_V_per_m2": 4.76, "asymmetry": 0.0, "Vzz_axis": "along c", "isotope": "75As", "quadrupole_coupling_size_MHz": 35.8, "highest_NQR_line_MHz": 17.9}, "P": {"Vzz_1e21_V_per_m2": 2.05, "asymmetry": 0.74}}}, "structure": {"cell": {"a": 8.8, "c": 8.744}, "sites": [["Ca", "16e", 0.0705, 0.1783, 0.3083], ["As", "4a", 0, 0, 0], ["P", "8d", 0.3737, 0.25, 0.125]], "relaxed_in": "r²SCAN", "starting_structure": "a calculated one from the Alexandria database"}, "ground_state": {"method": "r²SCAN", "program": "dft", "energy_above_hull_meV_per_atom": 68, "magnetic_order": "none"}, "notes_on_the_results": {"notes": ["By Löwdin's projections, As's p orbital along the axis of Vzz holds 1.36 electrons, and the two across it 1.40 each on average. These counts move charge from anions to cations, so they compare only between sites with like neighbours, and to about 0.03 electron. In our tests an imbalance of under 0.2 electron followed the gradient poorly.", "At Ca and P, a coarser mesh of k-points may change the gradient by up to a quarter, or by 0.04 × 10²¹ V/m² where it is small."]}, "run_times": {"this_property": ["r²SCAN single point with electric field gradients (14 atoms, 500 k-points): 14 s on 16 vCPUs (AMD EPYC).", "r²SCAN single point with electric field gradients (14 atoms, 256 k-points): 26 s on 4 vCPUs (AMD EPYC).", "r²SCAN single point (14 atoms, 256 k-points): 39 s on 4 vCPUs (AMD EPYC).", "Together these used 8.1 vCPU-minutes."]}}